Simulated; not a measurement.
{"formula": "C4H4O2N2", "space_group": "P-1", "property": "vacancy", "of": {"defect": "C vacancy", "site": ["C", "2i", 0.248, 0.9272, 0.1906], "charge": 0}, "method": {"name": "r²SCAN+rVV10 supercell, relaxed in a fixed cell", "program": "dft", "known_error": "In 25 pure metals the vacancy's energy was 0.3 eV from the measured one on average and up to 1.1 eV off, and five vacancies other than O's in compounds with a gap were 0.2 to 1.1 eV too low; no alloy or metallic compound was checked, and of magnetic compounds only two oxides, whose O vacancies were 0.3 and 0.9 eV too high."}, "notes": ["It is in a supercell of 96 atoms that repeats every 9.7 Å.", "Only the neutral defect was calculated, though in a crystal with a gap a charged one may cost less.", "An element's sites are numbered in the order in which the structure lists them.", "The remaining notes are on the crystal's structure and ground state.", "In a crystal of molecules, the gap in r²SCAN+rVV10 was typically 35 to 45% narrower than by G₀W₀ in our tests."], "values": {"formation_energy_with_its_atom_put_in_its_element_eV": -0.06, "element_as": "graphite (space group P6_3/mmc)", "change_of_net_moment_muB": 0.0}, "structure": {"cell": {"a": 5.61, "b": 5.75, "c": 7.016, "alpha": 82.26, "beta": 81.29, "gamma": 73.69}, "sites": [["C", "2i", 0.1032, 0.1553, 0.1499], ["C", "2i", 0.1396, 0.7495, 0.3068], ["C", "2i", 0.1552, 0.7885, 0.7764], ["C", "2i", 0.248, 0.9272, 0.1906], ["H", "2i", 0.1768, 0.2969, 0.0644], ["H", "2i", 0.1892, 0.2909, 0.5417], ["H", "2i", 0.4463, 0.8739, 0.1421], ["H", "2i", 0.4714, 0.5399, 0.7458], ["O", "2i", 0.2583, 0.5324, 0.354], ["O", "2i", 0.2955, 0.5648, 0.8187], ["N", "2i", 0.1075, 0.171, 0.6317], ["N", "2i", 0.2588, 0.9468, 0.6689]], "relaxed_in": "r²SCAN+rVV10", "starting_structure": "a measured one from the Crystallography Open Database"}, "ground_state": {"method": "r²SCAN+rVV10", "program": "dft", "energy_above_hull_meV_per_atom": 251, "magnetic_order": "none"}, "notes_on_the_results": {"notes": ["Of the sites that DFT relaxed, the cheapest is C4. Since its energy is below zero, the perfect crystal would give up some C to the element. With no atom moved, it would take 8.48 eV in a run without spin, and perhaps far less with spin.", "Relaxing moves the nearest atom, H, by 0.08 Å outwards. That counts only the distance from the site, and the whole move is up to 1.69 Å. The distances that shorten by 0.4 Å or more, to under 3.6 Å, are 1 C–H from 2.14 to 1.09 Å, 1 C–C from 2.41 to 1.52 Å, 1 C–C from 2.75 to 2.32 Å, 1 C–N from 2.68 to 2.27 Å, 1 C–O from 3.59 to 2.52 Å, 2 C–H from 3.40 to 2.18 Å and 25 more, which may include new bonds. Further out, 1 C and 1 H move by 0.8 to 1.6 Å.", "The crystal's gap in r²SCAN+rVV10 is 2.50 eV, and the vacancy leaves no level deep in it, and no free electrons or holes. Its filled levels lie up to about 0.2 eV above the valence band, so any electrons that it frees lie there or lower.", "A learned potential (PET-OMat) gave DFT its first guess, and found no other low minimum by pushing the atoms around this vacancy. From the undistorted crystal, DFT reached the same energy. Further sites were relaxed only with that potential, which puts C1, C2 and C3 higher, though it can misrank them.", "The remaining notes are on the crystal's structure and ground state.", "Its volume ends 7% smaller than in the measured structure from which it began. The calculation leaves out thermal and zero-point expansion.", "Another structure of this formula, a measured one (COD 2233232) in space group Pna2_1, made of separate C₄H₄O₂N₂ molecules whose atoms are bonded differently, lies 103 meV per atom below the crystal."]}, "run_times": {"this_property": ["The learned potential PET-OMat, relaxations of a supercell with a vacancy (95 atoms, 4 defect positions): 3.2 min on 16 vCPUs (Intel Xeon).", "r²SCAN+rVV10 relaxation in a fixed cell, 3 runs (8 k-points): from 26 s (95 atoms, 9 steps) to 40 s (95 atoms, 18 steps) on 16 vCPUs, summing to 99 s.", "r²SCAN+rVV10 single point, 7 runs: from 8 s (24 atoms, 108 k-points) to 68 s (95 atoms, 8 k-points, spin-polarised) on 16 vCPUs, summing to 2.6 min.", "r²SCAN+rVV10 single point (24 atoms, 32 k-points): 5 s on 4 vCPUs (AMD EPYC).", "Together these used 2.0 vCPU-hours.", "Its runs, timed or not, include those on the perfect crystal, but not any shared ones behind its element's energy."]}}